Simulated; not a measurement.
{"step": "CH3CH2I* → CH2CH2I* + H*", "covered_by": "CH2CHCH2*, 3 in the cell, or 2.7 a nm²", "face": "Mo(110)", "about": "Part of a network of reactions for the thermal atomic layer deposition of Mo on itself. The slab was cut from the crystal at rev-vdW-DF2's lattice (a = 3.149 Å), and is 6.7 Å thick, with its lowest 50% of atoms held. In rev-vdW-DF2's tests of this slab with Cl, CO and an adatom, a finer k-mesh than the energies' moved an energy of adsorption by up to 0.03 eV (1.5%), a wider cell (where the site was the same) by 0.02 eV (0.8%), and more held layers by 0.02 eV (0.9%), where the percentages are of those energies' mean size. ", "method": "Plane-wave PAW DFT in our DFT code. rev-vdW-DF2 made the structures and vibrations, from starts that learned potentials proposed, and r²SCAN+rVV10, optB88-vdW and RPBE are single points on those structures. optB88-vdW is close kin to rev-vdW-DF2, so their agreement shows little. RPBE has no dispersion, so it binds large fragments too weakly, to the slab and to each other. A star marks what is adsorbed. Energies are electronic, with no zero-point energy unless they say so. PET-MAD ran with D3 dispersion. The slab is Mo64, with its lowest 32 atoms held, in a cell of 1.12 nm² by 25 Å, with a dipole correction. Its k-mesh is 2×2 shifted for structures and 3×3 for energies, which are extrapolated from a Gaussian smearing of 0.2 eV. Each energy had a search for lower electronic states. rev-vdW-DF2's also tested for a magnet, and the other methods have spin only where it found one. In a bond or a structure the slab's atoms are marked (s) and the layer's (l), and z is from the slab's highest atom under the layer alone. Atoms count as bonded within 1.22 times the sum of their covalent radii plus 0.1 Å, and hollows of different stacking aren't told apart. Wavenumbers are with the slab held still, so by the reduced mass the stretch of a bond to one of its atoms is too low, by up to about half where that atom is much the lighter. The layer is held still too, so the stretch of a heavy atom's bond to one of its light atoms can be several times too low. The layer's copies are spectators, and whatever the equation names is added to them. Every structure has that same count, which stay whole on the slab but are arranged anew, and its energy is taken against the layer alone, as its own search arranged it, which needn't be the lowest way. What is added can squeeze the spectators into the rest of a small cell, which can cost more than on a wide face at this coverage. Only a metal atom that is added, bare or in a complex, may bond to spectators, and not if one of its ligands is their like. Any other bond to one counts as another species, and so as another step. Whether such a layer would form, or last at a process's temperature, isn't tested here. Each reactant and product is at its lowest found, in a cell of its own with the whole layer.", "the_layer_alone_in_rev-vdW-DF2": {"copies_by_their_bonds": {"C to 1 Mo; C to 2 Mo; C to 3 Mo; H to 1 Mo (×2)": 2, "C to 1 Mo; C to 3 Mo (×2); H to 1 Mo (×2)": 1}}, "search": "The learned potential PET-MAD began 18 scans and 40 guesses with the bonds half made, tried tops in 64 further arrangements of the spectators, and refined the lowest. DFT tried 3 of its lowest paths, and a lower one may exist. Moves between sites, of the spectators too, are taken to be faster than the step.", "known_errors": ["Against 15 barriers of small molecules on Ru, Rh, Ir and NiAl, derived from measurements (three are those of functionals that match molecular beams, one of them RPBE), the mean absolute error was 0.41 eV (46% of the mean size) in rev-vdW-DF2, 0.50 (55%) in r²SCAN+rVV10, 0.35 (39%) in optB88-vdW and 0.16 (18%) in RPBE. On average rev-vdW-DF2 put the 7 from the gas 0.56 eV (77%) too low, the 5 splittings on the surface 0.29 eV (31%) too low and the 3 recombinations 0.28 eV (22%) too high. In rev-vdW-DF2, 29 differences between them of over 0.2 eV (0.87 on average) were 58% off, and 86% had the right sign. So rev-vdW-DF2 missed our pass mark (0.2 eV and 25%, with differences under 50% off and 85% right in sign). RPBE met it. Trends between faces are barely tested. No measured case had a halogen, a precursor or a large ligand, or was on Mo or a silicide.", "That check is of clean faces. Among spectators only two values were checked, water's binding among O on Ru and CO's barrier to burning among O on Rh (with 0.44 of a layer, against the measured 0.5), and the mean absolute error was 0.18 eV (20% of the mean size) in rev-vdW-DF2, 0.33 (37%) in r²SCAN+rVV10, 0.18 (21%) in optB88-vdW and 0.27 (30%) in RPBE. These are too few for a pass.", "A lower arrangement may exist. A fragment that is no step's reactant has seldom had such a start.", "Of 161 random states and tops on covered faces, a search twice as long from another seed found one lower by over 0.1 eV for 29 (18%), by 1.12 eV at most, and only a higher one for 25. It found one for 1 of the 2 that had none.", "In 14 random cases with no spin in the narrower cells, VASP's r²SCAN+rVV10 gave the saddles' heights over their two ends within 0.008 eV of this program's on average (1.0% of their mean size), and 0.04 eV at worst."], "outcome": "The top is a saddle that was converged on DFT's forces, with a negative curvature along its mode. DFT relaxations from its two sides gave the structures before and after it. Those could stop at 0.05 eV/Å, so either may be a shelf and no true minimum. The saddle's mode hardly changes the reacting C–H distance, so it's mainly another motion, such as a turn, a slide or an approach to the slab.", "top_above_the_reactants_eV": {"covered": {"rev-vdW-DF2": 0.37, "r²SCAN+rVV10": 0.38, "optB88-vdW": 0.33, "RPBE": 0.58, "range": "0.25 eV, 60% of their mean size (0.05 eV without RPBE)"}}, "top_above_the_free_molecule_eV": {"covered": {"rev-vdW-DF2": -0.73, "r²SCAN+rVV10": -0.82, "optB88-vdW": -0.82, "RPBE": 0.43, "range": "1.25 eV, 179% of their mean size (0.09 eV without RPBE)", "signs": "differ, but only by RPBE's"}}, "top_above_the_products_eV": {"covered": {"rev-vdW-DF2": 0.3, "r²SCAN+rVV10": 0.41, "optB88-vdW": 0.24, "RPBE": 0.38, "range": "0.17 eV, 51% of their mean size (0.17 eV without RPBE)"}}, "reaction_energy_eV": {"covered": {"rev-vdW-DF2": 0.06, "r²SCAN+rVV10": -0.03, "optB88-vdW": 0.09, "RPBE": 0.19, "range": "0.22 eV, of values near zero (0.12 eV without RPBE)", "signs": "too near zero to tell"}, "clean": {"rev-vdW-DF2": 0.33, "r²SCAN+rVV10": 0.28, "optB88-vdW": 0.39, "RPBE": 0.4}}, "rates": {"about": "By transition-state theory, at kT/h over the highest in free energy of the top and the two sides, with no tunnelling, diffusion or count of equivalent paths. Where two fragments meet, a constant is per site, and is to be multiplied by both coverages. The adsorbate's atoms vibrate harmonically on a rigid slab, with imaginary modes and those under 50 cm⁻¹ raised to that, which understates the entropy of what is loosely bound. They leave out the layer's own vibrations and the entropy of its arrangements.", "°C": [200, 300, 400], "forward": {"rev-vdW-DF2_zero_point_change_to_the_top_eV": -0.07, "rev-vdW-DF2_prefactor_over_the_top_at_300_°C_per_s": "2.0e+12", "log10_rate_constant_per_s": {"rev-vdW-DF2": [9.2, 9.7, 10.1], "r²SCAN+rVV10": [9.0, 9.6, 10.0], "optB88-vdW": [9.5, 10.0, 10.4], "RPBE": [6.9, 7.9, 8.5], "range": [2.6, 2.1, 1.9], "range_without_RPBE": [0.5, 0.4, 0.4]}}, "backward": {"rev-vdW-DF2_zero_point_change_to_the_top_eV": 0.08, "rev-vdW-DF2_prefactor_over_the_top_at_300_°C_per_s": "4.1e+13", "log10_rate_constant_per_s": {"rev-vdW-DF2": [9.5, 10.3, 10.8], "r²SCAN+rVV10": [8.3, 9.3, 10.0], "optB88-vdW": [10.1, 10.8, 11.3], "RPBE": [8.6, 9.5, 10.2], "range": [1.8, 1.5, 1.3], "range_without_RPBE": [1.8, 1.5, 1.3]}}, "from_the_gas": {"about": "Of an ideal gas that is trapped at every collision, and then either leaves or takes this step, on 15 sites a nm². It assumes a free way to where the path begins, which may be a ready hole in the layer, so the real chance may be orders of magnitude lower.", "collisions_per_site_and_s_at_10_Pa": [6500.0, 5900.0, 5400.0], "log10_chance_per_collision_if_the_way_in_is_free": {"rev-vdW-DF2": [0.0, 0.0, 0.0], "r²SCAN+rVV10": [0.0, 0.0, 0.0], "optB88-vdW": [0.0, 0.0, 0.0], "RPBE": [-8.1, -7.2, -6.6], "range": [8.1, 7.2, 6.6], "range_without_RPBE": [0.0, 0.0, 0.0]}}}, "in_rev-vdW-DF2": {"apart": {"CH3CH2I*": "I to 3 Mo", "CH2CH2I*": "C to 3 Mo; H to 1 Mo (×2)", "H*": "H to 3 Mo"}, "along_the_path": {"before": {"eV_against_the_top_on_the_structures_mesh": -0.03, "parting_C1–H2_Å": 1.13, "bonded": "I to 3 Mo"}, "top": {"eV_against_the_top_on_the_structures_mesh": 0.0, "parting_C1–H2_Å": 1.18, "bonded": "I to 3 Mo"}, "after": {"eV_against_the_top_on_the_structures_mesh": -1.2, "parting_C1–H2_Å": 3.36, "bonded": "H to 3 Mo; I to 3 Mo"}}, "at_the_top": {"bonds_to_the_slab_Å": {"I8–Mo(s)": [2.8, 2.81, 3.09]}, "own_bonds_Å": {"C1–H2": 1.18, "C1–H3": 1.1, "C1–H4": 1.1, "C1–C5": 1.46, "C5–H6": 1.09, "C5–H7": 1.09, "C5–I8": 2.61}, "bader_charge_e": -0.43, "bader_charges_e": {"C1": -0.03, "H2": -0.05, "H3": 0.02, "H4": 0.01, "C5": -0.12, "H6": 0.02, "H7": 0.01, "I8": -0.27}, "work_function_eV": {"the_layer_alone": 3.64, "with_it": 3.54}, "wavenumbers_cm-1": "43i 50 60 74 85 120 161 286 329 599 765 839 970 1075 1152 1242 1382 1400 1426 2031 2955 3030 3041 3124", "to_the_nearest_spectators_Å": ["H3–H(l) 1.92", "I8–H(l) 3.01", "I8–H(l) 3.63"], "structure_Å": "C1 0.00 0.00 2.94; H2 0.40 -0.46 1.94; H3 -0.60 0.86 2.62; H4 0.93 0.35 3.41; C5 -0.74 -0.97 3.75; H6 -0.25 -1.42 4.62; H7 -1.82 -0.87 3.83; I8 -0.79 -3.10 2.25; Mo(s) 0.63 -2.38 -0.07; Mo(s) -1.21 -4.99 -0.16; Mo(s) -2.15 -2.38 -0.09; H(l) -0.74 2.74 2.96; H(l) -2.44 -5.61 2.41; H(l) -4.31 -2.52 2.89"}}, "notes": ["The clean face's top is no saddle.", "Past the top further bonds part, to give C2H4* + H* + I*, so the path doesn't end at the equation's products.", "Where a top lies below the reactants or the products, the barrier is only the rise to the higher of those."], "doubts": ["The barrier to getting through the layer from the gas has no estimate here, and may be what limits this step.", "Some of these results are doubtful; see the notes after them."], "notes_on_the_results": {"doubts": ["In rev-vdW-DF2 4 of 5 starts of CH2CH2I* on the clean face didn't stay as they were. The lowest of those became C2H4* + I*, 3.02 eV below the given state, which may be short-lived."]}, "run_times": ["a search for a fragment's layers with the learned potential PET-MAD (128 atoms): 2,305 s on 16 vCPUs (AMD EPYC).", "anneals by molecular dynamics, and relaxations with a learned potential, and not DFT (88 atoms): 115 s on one shared H100.", "relaxations with a learned potential, and not DFT (88 atoms): 1 s on one shared H100.", "rev-vdW-DF2 relaxation of a slab in our DFT code, 4 runs (88 atoms): 65 to 91 s each on 16 vCPUs (AMD EPYC).", "rev-vdW-DF2 single point on a slab in our DFT code, with a search for lower electronic states, 3 runs (88 to 96 atoms): 36 to 520 s each on 16 vCPUs (AMD EPYC).", "a search for a fragment's poses with the learned potential PET-MAD (72 atoms): 280 s on 16 vCPUs (AMD EPYC).", "a search for a step's saddles with the learned potential PET-MAD, 2 runs (72 to 96 atoms): 618 to 1,128 s each on 16 vCPUs (AMD EPYC).", "a search for a fragment's poses among spectators with the learned potential PET-MAD (96 atoms): 232 s on 16 vCPUs (AMD EPYC).", "rev-vdW-DF2 search for a saddle and its ends in our DFT code, with the learned potential PET-MAD choosing the steps (96 atoms): 1,437 s on 16 vCPUs (AMD EPYC).", "r²SCAN+rVV10 single point on a slab in our DFT code, with a search for lower electronic states, 2 runs (88 to 96 atoms): 230 to 243 s each on 16 vCPUs (AMD EPYC).", "optB88-vdW single point on a slab in our DFT code, with a search for lower electronic states, 2 runs (88 to 96 atoms): 41 to 93 s each on 16 vCPUs (AMD EPYC).", "RPBE single point on a slab in our DFT code, with a search for lower electronic states, 2 runs (88 to 96 atoms): 42 to 75 s each on 16 vCPUs (AMD EPYC).", "rev-vdW-DF2 force constants of an adsorbate by finite differences in our DFT code, 2 runs (96 atoms): 531 to 553 s each on 16 vCPUs (AMD EPYC)."]}